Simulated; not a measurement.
{"material": "amorphous La₂Sr₂O₅ on GaN", "family": "amorphous insulators on GaN and silicon carbide", "design": {"channel": "GaN", "host": "Sr", "guest": "La", "share": 0.5, "nitrogen": 0}, "what": "one cell of amorphous La₂Sr₂O₅", "formula": "La22Sr22O55", "method": "Quenched from the melt with the learned potential PET-MAD, which also gave the vibrations, and relaxed with its cell in r²SCAN (our DFT code). The gap with vibrations is from one snapshot, so its difference from the gap at rest is noisy. A gap is at Γ. It passes over one filled level for every 20 anions, and up to as many empty ones that are spread over fewer than ten atoms. The optical permittivity is from r²SCAN in VASP.", "check_against_measurements": {"summary": "Barriers for holes were compared with 18 photoemission values from three groups, mostly of simple oxides on GaN. A change of insulator within one group's values was 0.63 eV off, against 1.03 eV for predicting no change, but among the metal oxides alone it was hardly better than predicting no change. Barriers for electrons failed the same check (1.6 eV off, no better than no change), and oxynitrides, the interface's own dipole and the other properties are unchecked.", "properties": {"barrier for holes": {"bar": "missed, with an error in a change of 0.63 eV, where 0.5 was allowed and predicting no change gives 1.03", "least_change_taken_as_resolved": "0.65 eV"}}, "failed": {"barrier for electrons": "an error in a change of 1.63 eV, against a bar of 0.50 and 1.60 for predicting no change"}}, "known_limit": "Against 12 measured cases on GaN and SiC, ten of this method's conduction edges were within about 0.8 eV, as often high as low. MgO's was about 3 eV too low, and that of an oxide of Al and Ti 1.5 eV too high. So a change in the barrier for electrons between insulators was no better than predicting none.", "caveats": ["By our own rule, a cell is partly crystallised if its cations' strongest Bragg peak is over half a perfect crystal's. Glassy ones have 0.15 to 0.4 of it, and some lie between.", "The hybrid's gaps of these glasses can miss those of real films by about 2 eV either way. Silica's is 9.9 eV against a measured 8.9 (Afanas'ev and Stesmans, 2000), and MgO's barriers on GaN are 2.3 eV for holes and 0.1 for electrons, against a measured 1.2 and 2.8 (Supardan and colleagues, 2019)."], "quench_ps": 13.8, "partly_crystallised": true, "density_g_cm3": 5.131, "optical_permittivity_zz": 3.695, "gap_ev": {"r2scan": 3.102, "hse06": 4.053, "dielectric_dependent_pbe0": 4.957, "dielectric_dependent_pbe0_with_vibrations": 4.425}, "cations": {"La": {"anions_around": 5.773, "median_bond_angstrom": 2.419}, "Sr": {"anions_around": 5.364, "median_bond_angstrom": 2.515}}, "largest_force_left_ev_angstrom": 0.17, "structure_from_learned_potential": {"lattice_angstrom": [[12.493, 0.0, 0.0], [0.0, 12.493, 0.0], [0.0, 0.0, 12.493]], "sites_fractional": [["O", 0.6669, 0.1261, 0.0497], ["Sr", 0.9281, 0.8405, 0.5071], ["O", 0.9205, 0.631, 0.5013], ["O", 0.7538, 0.0503, 0.5882], ["La", 0.6599, 0.5321, 0.1984], ["Sr", 0.1304, 0.2896, 0.6286], ["O", 0.4955, 0.5644, 0.776], ["La", 0.9039, 0.2914, 0.7952], ["O", 0.4189, 0.3306, 0.9856], ["O", 0.7218, 0.3111, 0.8342], ["La", 0.6667, 0.1902, 0.6961], ["O", 0.2275, 0.1934, 0.4773], ["Sr", 0.3695, 0.553, 0.3447], ["O", 0.1313, 0.8082, 0.4871], ["O", 0.8745, 0.1028, 0.8405], ["La", 0.6123, 0.3735, 0.4359], ["La", 0.6927, 0.7163, 0.9768], ["La", 0.56, 0.9927, 0.9738], ["O", 0.1723, 0.5279, 0.3005], ["La", 0.3947, 0.9978, 0.7456], ["O", 0.9536, 0.8577, 0.716], ["O", 0.804, 0.7968, 0.3628], ["Sr", 0.041, 0.0215, 0.7854], ["La", 0.0137, 0.8312, 0.0221], ["O", 0.0072, 0.0007, 0.4008], ["O", 0.3783, 0.9747, 0.9334], ["O", 0.3359, 0.1708, 0.7115], ["O", 0.0265, 0.0222, 0.0697], ["O", 0.5621, 0.3156, 0.6127], ["Sr", 0.6629, 0.4781, 0.7449], ["Sr", 0.6338, 0.9314, 0.4993], ["O", 0.8259, 0.8841, 0.0225], ["La", 0.1626, 0.3453, 0.351], ["O", 0.6169, 0.5284, 0.0216], ["O", 0.4776, 0.8929, 0.6064], ["O", 0.6127, 0.9571, 0.3086], ["Sr", 0.1488, 0.8582, 0.2934], ["O", 0.7553, 0.2581, 0.4037], ["O", 0.5844, 0.8424, 0.0971], ["Sr", 0.0309, 0.1086, 0.2421], ["La", 0.3233, 0.82, 0.5323], ["La", 0.303, 0.7983, 0.9642], ["La", 0.6242, 0.1369, 0.2517], ["O", 0.0753, 0.4167, 0.5033], ["O", 0.0869, 0.6696, 0.9454], ["O", 0.3145, 0.93, 0.3815], ["Sr", 0.1402, 0.7914, 0.7423], ["O", 0.2306, 0.9458, 0.6592], ["La", 0.8896, 0.4422, 0.529], ["Sr", 0.4402, 0.8955, 0.2169], ["O", 0.6423, 0.3349, 0.1997], ["O", 0.5704, 0.0744, 0.7941], ["O", 0.0323, 0.1201, 0.618], ["Sr", 0.3903, 0.2856, 0.1707], ["O", 0.3289, 0.6376, 0.5117], ["O", 0.1022, 0.3113, 0.8254], ["O", 0.5634, 0.5497, 0.3545], ["Sr", 0.1234, 0.6059, 0.4945], ["La", 0.3908, 0.2682, 0.5523], ["O", 0.8355, 0.1289, 0.2052], ["O", 0.0429, 0.7447, 0.183], ["O", 0.2657, 0.4888, 0.8644], ["La", 0.8844, 0.1429, 0.4941], ["O", 0.3023, 0.3852, 0.6627], ["O", 0.9213, 0.4722, 0.7296], ["Sr", 0.2279, 0.0488, 0.0488], ["O", 0.7677, 0.6809, 0.1583], ["La", 0.2994, 0.3089, 0.8395], ["Sr", 0.5618, 0.7458, 0.726], ["O", 0.7114, 0.4896, 0.5548], ["Sr", 0.6163, 0.3117, 0.9979], ["O", 0.339, 0.7583, 0.7771], ["O", 0.851, 0.2734, 0.6248], ["Sr", 0.4334, 0.5323, 0.9622], ["Sr", 0.771, 0.9306, 0.7514], ["O", 0.7227, 0.7889, 0.6057], ["La", 0.8389, 0.3136, 0.2544], ["O", 0.8101, 0.4857, 0.3194], ["Sr", 0.8707, 0.6721, 0.6981], ["O", 0.5155, 0.1989, 0.399], ["O", 0.2153, 0.198, 0.21], ["O", 0.985, 0.2628, 0.3483], ["O", 0.356, 0.3655, 0.3655], ["O", 0.1379, 0.6078, 0.6923], ["La", 0.084, 0.5171, 0.8346], ["La", 0.8456, 0.0703, 0.0239], ["Sr", 0.7068, 0.6557, 0.4626], ["La", 0.3339, 0.5701, 0.6959], ["O", 0.1479, 0.9009, 0.9086], ["La", 0.1511, 0.0262, 0.5172], ["Sr", 0.9143, 0.6482, 0.2904], ["O", 0.4548, 0.0958, 0.1738], ["O", 0.6248, 0.8555, 0.8662], ["O", 0.259, 0.887, 0.1328], ["Sr", 0.3485, 0.1137, 0.3377], ["La", 0.7411, 0.8632, 0.2084], ["O", 0.7301, 0.6495, 0.8158], ["Sr", 0.1638, 0.6031, 0.1228], ["O", 0.3392, 0.6529, 0.0799]]}, "structure_after_r2scan": {"lattice_angstrom": [[12.852, -0.112, 0.114], [-0.112, 11.956, -0.439], [0.114, -0.439, 12.367]], "sites_fractional": [["O", 0.6859, 0.133, 0.0549], ["Sr", 0.9715, 0.8177, 0.4686], ["O", 0.94, 0.5981, 0.4567], ["O", 0.7084, 0.0614, 0.5876], ["La", 0.677, 0.5082, 0.184], ["Sr", 0.111, 0.379, 0.6558], ["O", 0.4911, 0.5872, 0.789], ["La", 0.8759, 0.2564, 0.7386], ["O", 0.4081, 0.3919, 0.0339], ["O", 0.6981, 0.2943, 0.8022], ["La", 0.5922, 0.1654, 0.7029], ["O", 0.2217, 0.1813, 0.4654], ["Sr", 0.3956, 0.5669, 0.3715], ["O", 0.1552, 0.7911, 0.4548], ["O", 0.8856, 0.0762, 0.813], ["La", 0.6125, 0.37, 0.4335], ["La", 0.733, 0.7048, 0.9656], ["La", 0.5551, 0.9939, 0.978], ["O", 0.2205, 0.5219, 0.2983], ["La", 0.3335, 0.018, 0.7844], ["O", 0.9354, 0.8035, 0.6537], ["O", 0.8292, 0.7817, 0.3505], ["Sr", 0.0739, 0.118, 0.8925], ["La", 0.0418, 0.8488, 0.0524], ["O", 0.9875, 0.0163, 0.4346], ["O", 0.3929, 0.9232, 0.939], ["O", 0.2607, 0.1572, 0.8965], ["O", 0.9741, 0.0923, 0.063], ["O", 0.5466, 0.3246, 0.6051], ["Sr", 0.6451, 0.4739, 0.7321], ["Sr", 0.5546, 0.9567, 0.4876], ["O", 0.8602, 0.8508, 0.0318], ["La", 0.1778, 0.3316, 0.3389], ["O", 0.6393, 0.5174, 0.0009], ["O", 0.4326, 0.0687, 0.6259], ["O", 0.6165, 0.9358, 0.3034], ["Sr", 0.217, 0.7756, 0.2665], ["O", 0.7519, 0.2561, 0.3697], ["O", 0.6115, 0.8137, 0.0679], ["Sr", 0.0475, 0.0752, 0.2486], ["La", 0.3, 0.8392, 0.5453], ["La", 0.2753, 0.7749, 0.939], ["La", 0.6154, 0.1225, 0.2478], ["O", 0.0779, 0.4036, 0.4785], ["O", 0.0789, 0.7218, 0.9118], ["O", 0.3765, 0.8733, 0.3769], ["Sr", 0.0997, 0.8145, 0.7429], ["O", 0.1907, 0.9744, 0.6558], ["La", 0.8991, 0.3995, 0.4396], ["Sr", 0.4723, 0.8464, 0.1977], ["O", 0.6038, 0.3215, 0.1976], ["O", 0.5048, 0.1355, 0.8646], ["O", 0.0605, 0.2089, 0.7272], ["Sr", 0.4159, 0.2993, 0.2042], ["O", 0.3247, 0.6466, 0.533], ["O", 0.1394, 0.3988, 0.9679], ["O", 0.5874, 0.5509, 0.3532], ["Sr", 0.1344, 0.5949, 0.4863], ["La", 0.3801, 0.2589, 0.5473], ["O", 0.8175, 0.0613, 0.2466], ["O", 0.0794, 0.6914, 0.1515], ["O", 0.2726, 0.5746, 0.8977], ["La", 0.8241, 0.0992, 0.4454], ["O", 0.2976, 0.3736, 0.6969], ["O", 0.9453, 0.4422, 0.7585], ["Sr", 0.2771, 0.0572, 0.0629], ["O", 0.7817, 0.6597, 0.1437], ["La", 0.2945, 0.3422, 0.8923], ["Sr", 0.5712, 0.7636, 0.7485], ["O", 0.7385, 0.4778, 0.5403], ["Sr", 0.5989, 0.2987, 0.9791], ["O", 0.3148, 0.7905, 0.7474], ["O", 0.9095, 0.2341, 0.5549], ["Sr", 0.4624, 0.5777, 0.9837], ["Sr", 0.7853, 0.9151, 0.6961], ["O", 0.6304, 0.8082, 0.5794], ["La", 0.8506, 0.2479, 0.1916], ["O", 0.8354, 0.4395, 0.2481], ["Sr", 0.8858, 0.607, 0.6635], ["O", 0.4996, 0.1684, 0.3911], ["O", 0.2464, 0.1949, 0.2165], ["O", 0.9917, 0.2662, 0.2945], ["O", 0.3804, 0.3737, 0.3999], ["O", 0.1301, 0.589, 0.6948], ["La", 0.0719, 0.5382, 0.8711], ["La", 0.8229, 0.0269, 0.9746], ["Sr", 0.7129, 0.6681, 0.4634], ["La", 0.3285, 0.5799, 0.7075], ["O", 0.1596, 0.9349, 0.9218], ["La", 0.0911, 0.1006, 0.5703], ["Sr", 0.9287, 0.6209, 0.2516], ["O", 0.4566, 0.0554, 0.1585], ["O", 0.6792, 0.911, 0.8597], ["O", 0.1738, 0.937, 0.1787], ["Sr", 0.3343, 0.0654, 0.3297], ["La", 0.7607, 0.8591, 0.2124], ["O", 0.7337, 0.6575, 0.7773], ["Sr", 0.2112, 0.5429, 0.1068], ["O", 0.3446, 0.7036, 0.1128]]}, "run_times": ["r²SCAN and HSE06 on the channel's crystal in our DFT code (4 atoms): 11 s on 16 vCPUs (Intel Xeon).", "melt, quench and vibrations of the glass with PET-MAD, 6 runs (99 atoms): 923 to 1,396 s each on 4 vCPUs (AMD EPYC, Intel Xeon).", "r²SCAN relaxation of the glass in our DFT code, 6 runs (99 atoms): 155 to 805 s each on 16 vCPUs (AMD EPYC, Intel Xeon).", "levels of the glass in our DFT code, once with HSE06 and twice with dielectric-dependent PBE0, 6 runs (99 atoms): 366 to 593 s each on 16 vCPUs (AMD EPYC).", "melt and quench of the insulator on the channel with PET-MAD, 10 runs (276 atoms): 1,069 to 6,337 s each on 16 vCPUs (AMD EPYC).", "r²SCAN relaxation of the stack in our DFT code, 10 runs (366 atoms): 748 to 1,651 s each on 16 vCPUs (Intel Xeon)."]}